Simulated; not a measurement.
{"series": "dissociative adsorption, as the crystal changes (reaction: SiH₃Cl(g) → SiH₃* + Cl*; face: (001)-2×1; cover of the other sites: none; site: whichever two nearby dimer atoms give the lowest path)", "what_changes": "the crystal", "about": "These values are gathered from the members' own records, and the series may have further members that aren't given here. A pair of members is compared in the methods that have both. The methods disagree on it if two put it in opposite orders, each by more than any stated margin, and it's otherwise too close to tell if one is within that margin. Signs are counted likewise. A percentage is null where the mean size is within the margin. Agreement between methods doesn't show that they're right.", "quantities": [{"quantity": "the adsorption energy, in eV", "methods_and_checks": ["Plane-wave PAW DFT on slabs in the DFT code, with no zero-point terms. A learned potential proposed the structures, r²SCAN+rVV10 converged them, and any other method is a single point on those. This sort of step missed our check against measurements. Against 3 measured activation energies of hydrides' and HCl's sticking on Si(001) and Ge(001), with zero-point terms added and the lowest of our mechanisms for each, r²SCAN+rVV10 was off by 0.33 eV on average (98% of their mean size), and too low in each. On the same structures the error was 0.26 eV (77%) in HSE06-D3(BJ), 0.21 eV (62%) in rev-vdW-DF2, 0.19 eV (57%) in RPBE. An apparent activation energy of sticking is only a rough measure of the saddle's energy from the gas. RPBE has no dispersion term, so can put a state that dispersion binds, as it does a large adsorbed molecule, far too high. The methods' agreement is therefore also counted without it."], "members": [{"member": "Ge, at whichever two nearby dimer atoms give the lowest path (bare Ge and bare Ge)", "r²SCAN+rVV10": -0.49, "HSE06-D3(BJ)": -0.64, "rev-vdW-DF2": -0.45, "RPBE": 0.18}, {"member": "Si, at whichever two nearby dimer atoms give the lowest path (bare Si and bare Si)", "note": "Its own record lists a doubt.", "r²SCAN+rVV10": -0.52, "HSE06-D3(BJ)": -0.69, "rev-vdW-DF2": -0.53, "RPBE": 0.17}], "agreement": {"margin": 0.03, "all methods but RPBE": {"on_each_member's_sign": {"agree": 2, "disagree": 0}, "on_each_pair's_order": {"agree": 0, "disagree": 0, "too_close_to_tell": 1}}, "all methods": {"on_each_member's_sign": {"agree": 0, "disagree": 2}, "on_each_pair's_order": {"agree": 0, "disagree": 0, "too_close_to_tell": 1}}, "HSE06-D3(BJ) against r²SCAN+rVV10": {"on_each_member's_sign": {"agree": 2, "disagree": 0}, "on_each_pair's_order": {"agree": 0, "disagree": 0, "too_close_to_tell": 1}, "mean_difference": -0.16, "mean_absolute_difference_as_percent_of_the_mean_size": 31.7, "mean_absolute_difference_in_changes_between_members_as_percent_of_their_mean_size": 66.7}, "rev-vdW-DF2 against r²SCAN+rVV10": {"on_each_member's_sign": {"agree": 2, "disagree": 0}, "on_each_pair's_order": {"agree": 0, "disagree": 0, "too_close_to_tell": 1}, "mean_difference": 0.015, "mean_absolute_difference_as_percent_of_the_mean_size": 5.0, "mean_absolute_difference_in_changes_between_members_as_percent_of_their_mean_size": 166.7}, "RPBE against r²SCAN+rVV10": {"on_each_member's_sign": {"agree": 0, "disagree": 2}, "on_each_pair's_order": {"agree": 0, "disagree": 0, "too_close_to_tell": 1}, "mean_difference": 0.68, "mean_absolute_difference_as_percent_of_the_mean_size": 134.7, "mean_absolute_difference_in_changes_between_members_as_percent_of_their_mean_size": 66.7}}}, {"quantity": "the reaction energy, in eV", "methods_and_checks": ["Plane-wave PAW DFT on slabs in the DFT code, with no zero-point terms. A learned potential proposed the structures, r²SCAN+rVV10 converged them, and any other method is a single point on those. This sort of step missed our check against measurements. Against 3 measured activation energies of hydrides' and HCl's sticking on Si(001) and Ge(001), with zero-point terms added and the lowest of our mechanisms for each, r²SCAN+rVV10 was off by 0.33 eV on average (98% of their mean size), and too low in each. On the same structures the error was 0.26 eV (77%) in HSE06-D3(BJ), 0.21 eV (62%) in rev-vdW-DF2, 0.19 eV (57%) in RPBE. An apparent activation energy of sticking is only a rough measure of the saddle's energy from the gas. RPBE has no dispersion term, so can put a state that dispersion binds, as it does a large adsorbed molecule, far too high. The methods' agreement is therefore also counted without it."], "members": [{"member": "Ge, at whichever two nearby dimer atoms give the lowest path (bare Ge and bare Ge)", "r²SCAN+rVV10": -1.49, "HSE06-D3(BJ)": -1.6, "rev-vdW-DF2": -1.2, "RPBE": -0.77}, {"member": "Si, at whichever two nearby dimer atoms give the lowest path (bare Si and bare Si)", "note": "Its own record lists a doubt.", "r²SCAN+rVV10": -2.33, "HSE06-D3(BJ)": -2.43, "rev-vdW-DF2": -2.14, "RPBE": -1.66}], "agreement": {"margin": 0.03, "all methods but RPBE": {"on_each_member's_sign": {"agree": 2, "disagree": 0}, "on_each_pair's_order": {"agree": 1, "disagree": 0}}, "all methods": {"on_each_member's_sign": {"agree": 2, "disagree": 0}, "on_each_pair's_order": {"agree": 1, "disagree": 0}}, "HSE06-D3(BJ) against r²SCAN+rVV10": {"on_each_member's_sign": {"agree": 2, "disagree": 0}, "on_each_pair's_order": {"agree": 1, "disagree": 0}, "mean_difference": -0.105, "mean_absolute_difference_as_percent_of_the_mean_size": 5.5, "mean_absolute_difference_in_changes_between_members_as_percent_of_their_mean_size": 1.2}, "rev-vdW-DF2 against r²SCAN+rVV10": {"on_each_member's_sign": {"agree": 2, "disagree": 0}, "on_each_pair's_order": {"agree": 1, "disagree": 0}, "mean_difference": 0.24, "mean_absolute_difference_as_percent_of_the_mean_size": 12.6, "mean_absolute_difference_in_changes_between_members_as_percent_of_their_mean_size": 11.9}, "RPBE against r²SCAN+rVV10": {"on_each_member's_sign": {"agree": 2, "disagree": 0}, "on_each_pair's_order": {"agree": 1, "disagree": 0}, "mean_difference": 0.695, "mean_absolute_difference_as_percent_of_the_mean_size": 36.4, "mean_absolute_difference_in_changes_between_members_as_percent_of_their_mean_size": 6.0}}}]}